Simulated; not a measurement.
{"formula": "CeGdCu2O2Te2", "space_group": "P4mm", "property": "refractive index and optical absorption", "method": {"name": "r²SCAN by independent particles, moved to HSE06's gap, without excitons, local fields, phonons or spin–orbit coupling", "program": "dft", "known_error": "We have no test on magnets, and in our tests on 54 other crystals with direct gaps over 1.2 eV, it missed the refractive index measured below the gap by 3% on average."}, "notes": ["Spin–orbit coupling, which is left out, splits a partly filled f shell, and may change the gap and this spectrum markedly.", "The onsets share the error of HSE06's gap. We have no test on such magnets, and in our tests on 44 magnetic insulators of 3d metals HSE06 missed the measured gap by 0.7 eV on average.", "The remaining notes are on the crystal's structure and ground state.", "r²SCAN leaves the 4f electron of trivalent Ce at the Fermi level, which can make an insulator a metal. A partly filled 4f shell has several states in r²SCAN, and a calculation can end in one that is up to 0.1 eV per atom above the lowest.", "Beside the open 4f shell of trivalent Ce, Eu or Yb, the gap in r²SCAN usually opens at the 4f levels, and was 4 to 8 times too narrow in our tests on five oxides.", "r²SCAN can choose the wrong magnetic order, or give one to a crystal that really has none."], "caution": "Some of these results are doubtful; see the notes after them.", "structure": {"cell": {"a": 4.078, "c": 9.375}, "sites": [["Ce", "1a", 0, 0, 0], ["Gd", "1b", 0.5, 0.5, 0.2427], ["Cu", "2c", 0.5, 0, 0.6217], ["O", "2c", 0.5, 0, 0.1279], ["Te", "1a", 0, 0, 0.4414], ["Te", "1b", 0.5, 0.5, 0.8006]], "relaxed_in": "r²SCAN", "starting_structure": "a calculated one from the Open Quantum Materials Database"}, "values": {"refractive_index_at_long_wavelengths": 2.64, "electronic_permittivity": 6.96, "refractive_index_at_589_nm": 2.81, "refractive_index_at_589_nm_by_polarisation": {"across c": 2.83, "along c": 2.79}, "birefringence_at_long_wavelengths": 0.039, "birefringence_at_589_nm": 0.054, "abbe_number": null, "onset_of_direct_absorption_at_1_per_μm_eV": 2.6, "onset_above_band_gap_eV": 0.43, "onset_of_direct_absorption_at_10_per_μm_eV": 3.48, "direct_absorption_at_589_nm_per_μm": 0, "efficiency_of_an_ideal_solar_cell_0.5_μm_thick_by_direct_absorption_percent": 9.7}, "ground_state": {"method": "r²SCAN", "program": "dft", "energy_above_hull_meV_per_atom": 29, "magnetic_order": "antiferromagnetic"}, "notes_on_the_results": {"notes": ["Every transition is moved up by 1.64 eV, which makes the least direct gap 2.32 eV, as in HSE06. The band gap in HSE06 is 2.17 eV, and without phonons nothing is absorbed between the two.", "The transition across r²SCAN's least direct gap is forbidden or nearly so: its Kane energy 2|p|²/m is under 0.01 eV. The first transition at that point whose mean Kane energy is 1 eV or more lies 1.40 eV higher.", "The polarisations' onsets lie close together: their spread, from where one reaches 1 per μm to where all do, is 0.06 eV.", "Up to 9 eV, the mean ε₂, smoothed by 0.1 eV, has peaks of 9.1 at 4.9 eV, 11 at 5.8 eV and 9.3 at 7.9 eV.", "The mean index rises by 0.1960 from 656 to 486 nm, for an Abbe number of 9.3, which doesn't count, since the crystal absorbs at or near those wavelengths.", "Sunlight (AM1.5G) offers 11.2 mA/cm² above the band gap of 2.17 eV, of which a film 500 nm thick on a mirror, with no reflection at its front, absorbs 5.7 by direct transitions. With only the radiative loss of a perfect absorber with that gap, a film's efficiency would be 9.7%. That is as uncertain as the absorption near the edge.", "The shift exceeds the gap that it corrects, so the strength of the absorption near the edge is uncertain. Where that absorption is strong, the index is uncertain too, even at long wavelengths. In a magnet one shift for all transitions is crude, and those within an ion's own shell, which colour many such crystals, are missing. Its magnetic order, with its orbitals, has less symmetry than the given structure, and so adds to any difference between polarisations. Domains, or warmth, would average that part out. If p, d or f levels of Te form a band edge, spin–orbit coupling mixes them, which can brighten a weak or forbidden transition, though not one that parity forbids. r²SCAN misplaces the f levels of Ce and Gd, so the transitions from or to them are unreliable.", "The order of its spins splits polarisations that the given structure makes alike, so the spread of the onsets is unsure, and the birefringence may owe something to that order.", "The remaining notes are on the crystal's structure and ground state.", "In its magnetic order, a distortion shifts atoms by up to 0.02 Å, which is averaged out in the structure that is given."]}, "run_times": {"this_property": ["HSE06 single point with band energies (16 atoms, 30 k-points, bands at 10 k-points, spin-polarised): 48 min on 16 vCPUs (Intel Xeon).", "r²SCAN single point with independent-particle optics, with its SCF unconverged, 2 runs (16 atoms, 126 k-points, 109 empty bands, spin-polarised): 10 to 12 min each on 16 vCPUs.", "r²SCAN single point with independent-particle optics (16 atoms, 126 k-points, 109 empty bands, k·p interpolation between the k-points, spin-polarised): 20 min on 32 vCPUs (AMD EPYC).", "r²SCAN single point with independent-particle optics (16 atoms, 126 k-points, 1 k-point for the optics, 71 empty bands, spin-polarised): 16 min on 16 vCPUs (Intel Xeon).", "Together these used 34 vCPU-hours."]}}